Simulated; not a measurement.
{"formula": "Ti2Ta4Ga3C3", "space_group": "C2/c", "property": "orbital make-up of the electronic states", "method": {"name": "r²SCAN, with Löwdin's projections of the states", "program": "our DFT code", "known_error": "In our tests on 61 crystals, our DFT code and VASP agreed within 0.05 eV on a centre and 1 point on a share nine times in ten, but another choice of orbitals often changes a share by 10 to 60% of itself, and typically moves a centre by 0.1 eV, or by 0.3 for an early metal's d and 0.7 for a metal's p."}, "notes": ["Our DFT code projects the states on free atoms' orbitals, made orthogonal by Löwdin's method, and our own script averages over energy, so counts and shares are approximate.", "A shell's centre is the mean energy of the middle 80% of its filled states, over all its element's atoms, and its marks are the means around their 10% and 90% points. Its count includes its share of the bonds, so a formally empty shell has one too.", "Energies are from the Fermi level, and states are counted down to −17 eV. A shell may have gaps between its marks, so its centre is a mean and needn't be a level. Weight in a distant band can pull a mark far out, and the centre too.", "Densities of states are of both spins, and are converged to about 5%, except beside narrow peaks and in dips. Those at the Fermi level are averaged over about 0.1 eV, so beside a steep edge they take in its tail.", "The rest of the states lies in shells that aren't named, such as most elements' outer s, or in no orbital, as between the atoms. Most metals' empty p shells aren't projected on, so their neighbours' counts and shares take in part of that weight.", "These states are calculated without spin–orbit coupling, which would split Ta 5d."], "structure": {"cell": {"a": 9.26, "b": 5.347, "c": 13.849, "beta": 102.87}, "sites": [["Ti", "8f", 0.0528, 0.0823, 0.911], ["Ta", "8f", 0.1132, 0.4145, 0.09], ["Ta", "8f", 0.2212, 0.4177, 0.4099], ["Ga", "4e", 0, 0.5909, 0.25], ["Ga", "8f", 0.1629, 0.0793, 0.2504], ["C", "4c", 0.25, 0.25, 0], ["C", "8f", 0.0828, 0.2481, 0.5]], "relaxed_in": "r²SCAN", "starting_structure": "a calculated one from the Open Quantum Materials Database"}, "values": {"filled_shells": {"Ti 3d": {"electrons_per_atom": 2.8, "centre_eV": -2.69, "lower_mark_eV": -7.0, "upper_mark_eV": -0.6}, "Ta 5d": {"electrons_per_atom": 3.9, "centre_eV": -3.54, "lower_mark_eV": null, "upper_mark_eV": -0.9}, "Ga 4s": {"electrons_per_atom": 1.2, "centre_eV": -6.6, "lower_mark_eV": -9.3, "upper_mark_eV": -3.3}, "Ga 4p": {"electrons_per_atom": 2.3, "centre_eV": -3.24, "lower_mark_eV": -7.7, "upper_mark_eV": -1.3}, "C 2p": {"electrons_per_atom": 3.3, "centre_eV": -4.79, "lower_mark_eV": -6.5, "upper_mark_eV": -3.1}}, "states_at_the_fermi_level_per_eV_per_atom": 0.29, "mean_states_per_eV_per_atom_in_ranges_from_the_fermi_level": {"−1.5 to 0 eV": 0.32, "−0.3 to 0 eV": 0.29, "0 to 0.3 eV": 0.33, "0 to 1.5 eV": 0.48}, "shares_at_the_fermi_level_percent": {"Ta 5d": 49, "Ti 3d": 31, "Ga 4p": 12, "C 2p": 5, "Ga 4s": 1, "the rest": 3}, "states_at_the_fermi_level_per_eV_per_atom_of_its_element": {"Ti 3d": 0.53, "Ta 5d": 0.43, "Ga 4s": 0.006, "Ga 4p": 0.14, "C 2p": 0.052}}, "ground_state": {"method": "r²SCAN", "program": "our DFT code", "energy_above_hull_meV_per_atom": 0, "magnetic_order": "none"}, "notes_on_the_results": {"notes": ["Part of Ta 5d lies far down, among the s bands, which pull its lower mark down to −8.5 eV, so that isn't given as a value.", "Within 1.5 eV of the Fermi level the density of states, per eV and atom and averaged over about 0.1 eV, is highest (0.72) at +1.45 eV. Within 1.5 eV of the Fermi level it is lowest (0.24) at −0.45 eV."]}, "run_times": {"this_property": ["Our DFT code, r²SCAN single point with density of states (24 atoms, 192 k-points, 980-point k-mesh for the density of states): 80 s on 16 vCPUs (AMD EPYC)."]}}